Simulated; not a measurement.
{"formula": "SrMgGe", "space_group": "Pnma", "property": "point defect", "of": {"defect": "interstitial Mg"}, "method": {"name": "DD-RSH-CAM supercell at one k-point, with the atoms held where r²SCAN left them after a search in PBEsol, and corrected for its size", "program": "VASP 6.6.1, with our DFT code for the band gap and the permittivities, and pydefect 0.10.1 for the correction", "known_error": "This sort of defect wasn't checked systematically, but donors' levels deeper than 0.1 eV were 0.4 eV from measured ones on average, and anion vacancies' 0.2 eV."}, "notes": ["Those differ slightly, which adds to the error of any difference between the runs, and can by itself fail a check.", "Only its likeliest places were calculated, so a lower one may have been missed. Only the nearest neighbours are listed, so longer bonds may be left out.", "A shallow level's depth isn't the hybrid's own, since the model takes its mass and permittivity from the study in r²SCAN.", "The remaining notes are on the crystal's structure and ground state.", "A real form can lie above another if it is made at high pressure or temperature. DFT can also misrank two forms, as r²SCAN puts rutile above anatase, and hcp Co above bcc."], "caution": "Some of these results are doubtful; see the notes after them.", "values": {"host_band_gap_eV": 0.3, "stable_charges": [2, 1, 0], "further_charges_may_be_stable": true, "transition_levels": [{"charges": "+2/+1", "above_valence_band_eV": 0.28, "below_conduction_band_eV": 0.02, "kind": "shallow donor"}, {"charges": "+1/0", "above_valence_band_eV": 0.3, "below_conduction_band_eV": 0.0, "kind": "shallow donor"}]}, "structure": {"cell": {"a": 7.842, "b": 4.605, "c": 8.567}, "sites": [["Sr", "4c", 0.0151, 0.25, 0.1834], ["Mg", "4c", 0.1413, 0.25, 0.5629], ["Ge", "4c", 0.2803, 0.25, 0.8914]], "relaxed_in": "r²SCAN", "starting_structure": "a calculated one from the Materials Project"}, "ground_state": {"method": "r²SCAN", "program": "our DFT code", "energy_above_hull_meV_per_atom": 11, "magnetic_order": "none"}, "notes_on_the_results": {"notes": ["Charges from +2 to 0 were calculated, in a supercell of 48 atoms whose images lie 11.6 Å apart. There, at one mean-value k-point, away from Γ, VASP relaxed six defect structures with PBEsol, and then, with r²SCAN, the best at each charge that the defect held. A relaxation stops, often at its first step in the second functional, once it is predicted to gain under 4 meV more in the first or 8 meV in the second, and that gain is counted. One that runs out of steps may have up to 50 meV left. The size correction (after Kumagai and Oba) uses a static permittivity of 23 to 31 by axis, from our DFT code's perturbation theory with r²SCAN. That functional gives this crystal a direct gap of only 0.32 eV, so the permittivity is a rough one, from a coarse k-mesh that avoids the points of high symmetry.", "VASP then ran DD-RSH-CAM on two of the defect's structures and on the perfect cell, with the atoms held. Those are the states that were stable in r²SCAN or might become so, and the hybrid hasn't tested any other charge. The valence-band top is the perfect cell's highest level, moved by r²SCAN's step from its k-point to the true top, and the gap of 0.3 eV is DD-RSH-CAM's by our DFT code. DD-RSH-CAM's share of exact exchange falls from 100% at short range to 6% at long range, which is the inverse of the crystal's electronic permittivity, and is half way between at 0.4 Å.", "As the Fermi level rises through the gap, the defect's charge goes from +2 to +1, then 0. (+2/+1) is shallow: no deeper state of its electron was found, and a hydrogen-like model with a calculated band mass of 0.3 free-electron masses binds it by roughly 0.023 eV. (+1/0) is shallow: no deeper state of its electron was found, and a hydrogen-like model with a calculated band mass of 0.3 free-electron masses binds it by under 0.01 eV. No negative state was found to be stable in the gap.", "Counting from the valence-band top, the study from r²SCAN's energies, in HSE06's gap of 0.4 eV, has (+2/+1) shallow, about 0.023 eV from the conduction-band bottom by a hydrogen-like model; (+1/0) shallow, under 0.01 eV from the conduction-band bottom by a hydrogen-like model.", "At a charge of +2, it has 1 Mg at 2.63 Å, 4 Ge at 2.65 to 3.09 Å and 3 Sr at 2.92 to 2.98 Å.", "In DD-RSH-CAM some of the charge is in a band at a charge of +1, so that state is left out.", "No run was made at a negative charge, since the search stops where PBEsol shows no level of the defect's own for more electrons, so such a state isn't ruled out.", "These further numbers aren't settled. A state at a charge of +1 isn't counted, since some of the charge is in a band. If it is counted, then by DD-RSH-CAM's own states, at +2 and +1, (+2/+1) lies 0.02 eV below the conduction-band bottom. The energy of so spread an electron depends on the cell. At its one k-point, the perfect crystal's lowest empty level lies 0.36 eV above the conduction-band bottom, and the electron gains up to 0.11 eV by exchange with itself.", "The remaining notes are on the crystal's structure and ground state.", "The crystal lies 11 meV per atom above another structure of this formula, one built by analogy with a form of BaMgGe, in space group P4/nmm.", "In r²SCAN, a gap as narrow as this crystal's is often half the real one, or less."]}, "run_times": {"this_property": ["Our DFT code, r²SCAN DFPT permittivity and Born charges with their ground state (12 atoms, 128 k-points, 686-point k-mesh for the density and further k-points of its own for the field's response): 86 s on 16 vCPUs (AMD EPYC).", "Our DFT code, RPA@r²SCAN dielectric matrix at one q-point with its ground state (12 atoms, 2 k-points, 1,290 empty bands, 150 eV screening cutoff): 31 s on 16 vCPUs (AMD EPYC).", "Our DFT code, DD-RSH-CAM single point (12 atoms, 54 k-points): 98 s on 16 vCPUs (AMD EPYC).", "Our DFT code, DD-RSH-CAM's screened stand-in single point with band energies (12 atoms, 54 k-points, bands at 4 k-points): 2.4 min on 16 vCPUs (AMD EPYC).", "Our DFT code, r²SCAN single point (12 atoms, 45 k-points): 9 s on 4 vCPUs (AMD EPYC).", "Our DFT code, HSE06 single point with band energies (12 atoms, 54 k-points, bands at 4 k-points): 85 s on 16 vCPUs (AMD EPYC).", "Our DFT code, r²SCAN single point with band energies (12 atoms, 72 k-points, bands at 4 k-points): 10 s on 4 vCPUs (AMD EPYC).", "Our DFT code, r²SCAN DFPT permittivity and Born charges with their ground state (12 atoms, 45 k-points): 1.7 min on 16 vCPUs (AMD EPYC).", "Our DFT code, r²SCAN DFPT Γ-point phonons with their ground state (12 atoms, 45 k-points): 11 min on 16 vCPUs (AMD EPYC).", "pydefect, finite-size charge corrections, 7 runs: 2 to 4 s each on 4 vCPUs, summing to 19 s.", "Its runs, timed or not, include those on the perfect crystal, and the semilocal search for the defect's structures."]}}